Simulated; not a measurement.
{"formula": "CsPbBr3", "space_group": "Pnma", "property": "surface energy and band edges", "of": {"face": "(0 0 1)", "termination": "half a plane of Br, with Pb at 1.06 Å beneath it as cut"}, "method": {"name": "r²SCAN+rVV10 on a slab, with HSE06 for the band edges that are marked so", "program": "dft", "known_error": "In our tests on ten faces, ionisation energies were on average 0.4 eV off in HSE06 and 0.8 in r²SCAN, and up to 1.1 and 1.7 too low (MgO), and seven faces' affinities 0.3 and 0.4 eV off on average, and up to 0.9 and 1.2; the surface energy is untested."}, "notes": ["The cut leaves half of one plane on each side, and a face that ends in a whole plane can have very different values.", "The cut breaks 9.1 Cs–Br (3.71 Å) and 4.5 Pb–Br (3.22 Å) bonds per nm², for the two new faces together.", "The slab is bare and stoichiometric. A learned potential (PET-OMat) chose its cut and starting positions, from which r²SCAN+rVV10 relaxed it, with its middle held. A reconstruction may have been missed.", "The remaining notes are on the crystal's structure and ground state.", "Without spin–orbit coupling, the gap in r²SCAN+rVV10 of a halide of Tl or Pb is typically about 10% too narrow.", "With spin–orbit coupling a gap in r²SCAN+rVV10 is usually too narrow, so it needn't be nearer the real one than the gap without."], "structure": {"cell": {"a": 9.678, "b": 4.562, "c": 16.691}, "sites": [["Cs", "4c", 0.088, 0.25, 0.171], ["Pb", "4c", 0.3379, 0.25, 0.9375], ["Br", "4c", 0.1969, 0.25, 0.7873], ["Br", "4c", 0.3373, 0.25, 0.5011], ["Br", "4c", 0.4684, 0.25, 0.1151]], "relaxed_in": "r²SCAN+rVV10", "starting_structure": "a calculated one from the Materials Project", "slab": {"atoms": 40, "thickness_A": 33.4, "surface_cell": {"a": 4.56, "b": 9.68, "gamma": 90.0}}}, "values": {"surface_energy_J_per_m2": 0.24, "ionisation_energy_eV": 6.59, "electron_affinity_eV": 3.35, "ionisation_energy_hse06_eV": 6.87, "electron_affinity_hse06_eV": 3.16, "gap_at_face_eV": 3.24, "tensile_surface_stress_averaged_over_directions_N_per_m": 0.3, "outer_atoms_move_out_from_slab_middle_A": {"Br": -0.18}}, "measured": ["Measured on CsPbBr3 (Pnma): ionisation energy 5.8 eV (film).", "Measured on CsPbBr3 (orthorhombic perovskite, Pnma): ionisation energy 5.61 eV (film, UPS)."], "ground_state": {"method": "r²SCAN+rVV10", "program": "dft", "energy_above_hull_meV_per_atom": 0, "magnetic_order": "none"}, "notes_on_the_results": {"notes": ["The values leave out spin–orbit coupling, which takes the crystal's gap from 3.24 to 2.73 eV, and can move both band edges.", "Another cut of this face gives 0.24 J/m².", "The remaining notes are on the crystal's structure and ground state.", "Another structure of this formula, a measured one (COD 4510745) in space group Pnma too but with its atoms arranged differently, lies 14 meV per atom above the crystal."]}, "run_times": {"this_property": ["The learned potential PET-OMat, first guess at the structure, which DFT may not use (20 atoms): 9 s on 4 vCPUs (AMD EPYC).", "The learned potential PET-OMat, screening and relaxations of candidate slabs, 3 runs (at most 128 atoms): from 43 s (1 face) to 8.7 min (13 faces) on 16 vCPUs (AMD EPYC), summing to 11 min.", "r²SCAN+rVV10 relaxation in a fixed cell, 10 runs (cell with vacuum): from 18 s (20 atoms, 8 k-points, 5 steps) to 69 s (60 atoms, 4 k-points, 7 steps) on 16 vCPUs (AMD EPYC), summing to 5.5 min.", "r²SCAN+rVV10 single point, 11 runs (cell with vacuum): from 11 s (40 atoms, 3 k-points) to 52 s (60 atoms, 10 k-points) on 16 vCPUs (AMD EPYC), summing to 5.0 min.", "r²SCAN+rVV10 single point, 6 runs (20 atoms): from 18 s (30 k-points) to 27 s (15 k-points, cell with vacuum) on 4 vCPUs (AMD EPYC), summing to 2.0 min.", "r²SCAN+rVV10 single point with band energies, 5 runs (cell with vacuum): from 43 s (40 atoms, 15 k-points, bands at 18 k-points) to 2.2 min (60 atoms, 10 k-points, bands at 18 k-points) on 16 vCPUs (AMD EPYC), summing to 6.5 min.", "r²SCAN+rVV10 single point with band energies, 2 runs (20 atoms, bands at 1 k-point): 9 s (8 k-points) and 12 s (18 k-points) on 4 vCPUs (AMD EPYC).", "HSE06 single point with band energies (20 atoms, 8 k-points, bands at 3 k-points): 23 s on 32 vCPUs (AMD EPYC).", "HSE06 single point, 4 runs (cell with vacuum): from 29 s (20 atoms, 6 k-points) to 52 s (40 atoms, 3 k-points) on 16 vCPUs (AMD EPYC), summing to 2.7 min.", "Together these used 8.5 vCPU-hours.", "These runs were for 5 cuts of its faces together."]}}